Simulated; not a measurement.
{"formula": "K2BiO3", "space_group": "C2/m", "property": "relaxed structure and formation energy", "method": {"name": "r²SCAN", "program": "dft", "known_error": "On oxides and halides in our tests, it missed measured formation enthalpies by 0.07 eV per atom and volumes by 1% on average. Its competing phases and elements may have used any of our builds. Put on one zero, their energies agreed within 0.13 meV per atom in nine of ten, but about one magnetic run in fifty ended in another state."}, "notes": ["A learned potential took the relaxation's first steps, and DFT finished it. No distortion of lower symmetry was looked for, except any that an order of spins or orbitals brings, so the crystal may be unstable against one.", "The values with spin–orbit coupling rest on a further run, with no atom moved. All the others leave it out. In our tests on four compounds of Pb, formation energies lay 0.12 eV per atom below measured enthalpies on average without the coupling, and 0.03 below with it.", "The hull is built from a list of measured and predicted phases of these elements, in the same method. Most of those were relaxed by a learned potential and then loosely by DFT, which in a few left the potential's cell as it was.", "Without spin–orbit coupling, which lowers free atoms of Tl, Pb, Bi and Po, the cohesive energy is too high.", "A label such as K1 counts that element's sites, in the structure's order.", "The formation energy is relative to bcc K, rhombohedral Bi and O₂ molecules."], "caution": "Some of these results are doubtful; see the notes after them.", "values": {"formation_energy_eV_per_atom": -1.41, "energy_above_hull_meV_per_atom": 44, "cohesive_energy_eV_per_atom": 3.49, "band_gap_eV": 0.0, "states_at_fermi_level_per_eV_per_atom": 0.07, "unenhanced_sommerfeld_coefficient_mJ_per_K2_per_mol_of_atoms": 0.16, "density_g_per_cm3": 5.39, "volume_Å3_per_atom": 17.22, "magnetic_order": "none", "formation_energy_with_spin_orbit_eV_per_atom": -1.332, "band_gap_with_spin_orbit_eV": 0.0, "states_at_fermi_level_with_spin_orbit_per_eV_per_atom": 0.07, "dimensions_of_bonding": 3, "is_polar": false, "nearest_neighbours_Å": {"Bi–O": 2.28, "K–O": 2.6}, "neighbours": {"K1": "6 O (2 at 2.60 and 4 at 2.92 Å, the nearest two 180° apart) [KO₆ octahedron, uneven bonds, angles 75 to 105°]", "K2": "6 O (2 at 2.68 and 4 at 2.69 Å) [KO₆ octahedron, angles 79 to 101°]", "K3": "6 O (2 at 2.62, 2 at 2.85 and 2 at 2.97 Å) [KO₆ octahedron, uneven bonds, angles 73 to 108°]", "Bi": "6 O at 2.28 Å [BiO₆ octahedron, angles 76 to 97°]", "O1": "2 Bi at 2.28 Å (104° apart) and 4 K (1 at 2.60, 1 at 2.68 and 2 at 2.85 Å)", "O2": "2 Bi at 2.28 Å (104° apart) and 4 K at 2.62 to 2.97 Å"}, "shortest_distances_of_other_pairs_Å": {"K–K": 3.35, "K–Bi": 3.58, "Bi–Bi": 3.59}, "lowest_mixture_of_other_formulas": [{"formula": "K3BiO4", "space_group": "P-1", "share_of_atoms": 0.667, "formation_energy_eV_per_atom": -1.434, "structure_is_from": "the Materials Project"}, {"formula": "KBiO2", "space_group": "C2/c", "share_of_atoms": 0.333, "formation_energy_eV_per_atom": -1.496, "structure_is_from": "the Materials Project"}], "energy_above_that_mixture_meV_per_atom": 44}, "structure": {"cell": {"a": 6.228, "b": 10.758, "c": 6.527, "beta": 109.11}, "sites": [["K", "2a", 0, 0, 0], ["K", "2d", 0, 0.5, 0.5], ["K", "4g", 0, 0.3443, 0], ["Bi", "4h", 0, 0.1673, 0.5], ["O", "4i", 0.1824, 0, 0.6949], ["O", "8j", 0.2391, 0.193, 0.3033]], "relaxed_in": "r²SCAN", "before_relaxation": {"source": "a calculated one from the Alexandria database", "space_group": "C2/m", "cell": {"a": 6.301, "b": 10.891, "c": 6.636, "beta": 109.09}, "sites": [["K", "2a", 0, 0, 0], ["K", "2d", 0, 0.5, 0.5], ["K", "4g", 0, 0.3428, 0], ["Bi", "4h", 0, 0.1672, 0.5], ["O", "4i", 0.1822, 0, 0.6961], ["O", "8j", 0.2389, 0.1932, 0.3032]]}}, "notes_on_the_results": {"notes": ["The states at the Fermi level are averaged over about 0.1 eV. Its bands overlap so little that this average may be what gives it most of them, so they and the Sommerfeld coefficient are only rough.", "Through its 6 O, Bi shares edges with 3 Bi. That count leaves out K.", "Another structure of this formula, one built by analogy in space group C2/c, lies 35 meV per atom below the crystal. That structure has a formation energy of −1.445 eV per atom and 17.1 Å³ per atom, and is listed with 24 atoms in its primitive cell. On its own mesh of k-points, that structure's gap is 1.8 eV in r²SCAN.", "No moments survive from a start with parallel spins.", "It has no gap, as the valence and conduction bands overlap, by at least 0.04 eV.", "With spin–orbit coupling it has no gap, as the valence and conduction bands overlap by at least 0.03 eV. Without it there is none, as they overlap by at least 0.04 eV. The two overlaps come from different k-points, so a change in them needn't all be the coupling's.", "Its bands, in r²SCAN, touch or overlap only slightly, and that functional can close a real gap."]}, "run_times": {"relaxation_and_ground_state": ["The learned potential PET-MAD, first guess at the structure, which DFT may not use (12 atoms): 18 s on 4 vCPUs (Intel Xeon).", "r²SCAN single point, 4 runs (12 atoms): from 6 s (63 k-points, light settings) to 31 s (192 k-points) on 4 vCPUs, summing to 66 s.", "r²SCAN single point (12 atoms, 448 k-points): 9 s on 16 vCPUs (Intel Xeon).", "r²SCAN relaxation (12 atoms, 100 k-points, 5 steps): 9 s on 16 vCPUs (Intel Xeon).", "r²SCAN single point with band energies (12 atoms, 5×5×5 k-mesh, bands at 195 k-points): 8 s on 16 vCPUs (Intel Xeon).", "r²SCAN single point with band energies, 2 runs (12 atoms, 5×5×5 k-mesh): 12 s (bands at 23 k-points) and 12 s (bands at 11 k-points) on 4 vCPUs (Intel Xeon).", "r²SCAN single point with density of states (12 atoms, 100 k-points, 800-point k-mesh for the density of states): 15 s on 16 vCPUs (Intel Xeon).", "r²SCAN+SOC single point with density of states (12 atoms, 100 k-points, 800-point k-mesh for the density of states): 2.5 min on 16 vCPUs (Intel Xeon).", "r²SCAN+SOC single point with band energies (12 atoms, 100 k-points, bands at 10 k-points): 17 s on 16 vCPUs (Intel Xeon).", "Together these used 63 vCPU-minutes."]}}